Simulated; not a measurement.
{"formula": "Ca2La4As3N2", "space_group": "I4/mmm", "property": "Bader charges", "method": {"name": "r²SCAN+rVV10, with Bader's analysis of the density", "program": "our DFT code", "known_error": "In our tests on over 100 crystals, our DFT code's and VASP's mean charges of an element differed by 0.01 e in the median, and by about 0.3 e at most, in perchlorates, where our DFT code's match a calculation with all the electrons."}, "notes": ["Sites are numbered by element in the order of the structure's list, and are given only where an element's atoms differ by 0.05 e or more.", "A Bader charge is not an oxidation state: in a salt it's usually smaller, and in an alloy it also counts how the atoms share the space.", "Our own script averages the atoms' charges, and gives any maximum of the density on a bond between two like atoms of a non-metal or metalloid to those atoms.", "Electrons between the atoms, as in an electride, count as an atom's unless the density has a maximum there."], "structure": {"cell": {"a": 4.846, "c": 24.048}, "sites": [["Ca", "4e", 0, 0, 0.298], ["La", "8g", 0, 0.5, 0.0869], ["As", "2a", 0, 0, 0], ["As", "4e", 0, 0, 0.1759], ["N", "4e", 0, 0, 0.3951]], "relaxed_in": "r²SCAN+rVV10", "starting_structure": "a calculated one from the Alexandria database"}, "values": {"mean_charges_e": {"Ca": 1.46, "La": 1.59, "As": -1.89, "N": -1.8}, "charges_of_unlike_sites_e": {"As1": -1.83, "As2": -1.92}, "mean_basin_volumes_Å3": {"Ca": 16.0, "La": 22.1, "As": 42.5, "N": 17.4}}, "ground_state": {"method": "r²SCAN+rVV10", "program": "our DFT code", "energy_above_hull_meV_per_atom": 101, "magnetic_order": "none"}, "run_times": {"this_property": ["Our DFT code, r²SCAN+rVV10 single point with Bader charges (11 atoms, 324 k-points): 73 s on 4 vCPUs (Intel Xeon)."]}}